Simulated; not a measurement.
{"formula": "Li4UO5", "space_group": "I4/m", "property": "electric field gradients and quadrupole couplings", "method": {"name": "r²SCAN", "program": "dft", "known_error": "In our tests on 74 crystals, 83 quadrupole couplings of various elements lay typically 10% from the measured ones, and within 25% four times in five, though small ones can be far off."}, "notes": ["The gradients are for atoms at rest. Vzz is the tensor's principal value of largest size. A coupling is the size of eQVzz/h, for the isotope's tabulated quadrupole moment Q (Stone, IAEA, INDC(NDS)-0833, 2021). A site's number counts its element's sites in the structure's order. The gradients are calculated with harder PAW data than usual, which can change the gradients at elements other than U by about a tenth.", "Spin–orbit coupling is left out, which can move the gradients at and beside U. In our tests it moved some heavy elements' by next to nothing, and Bi's in Bi₂Se₃ by over half.", "The remaining notes are on the crystal's structure and ground state.", "Where empty 5f levels set the gap, that in r²SCAN can be far narrower than a hybrid functional's, and we haven't tested it against measurement.", "With spin–orbit coupling a gap in r²SCAN is usually too narrow, so it needn't be nearer the real one than the gap without."], "caution": "Some of these results are doubtful; see the notes after them.", "structure": {"cell": {"a": 6.689, "c": 4.44}, "sites": [["Li", "8h", 0.1854, 0.4191, 0], ["U", "2a", 0, 0, 0], ["O", "2b", 0, 0, 0.5], ["O", "8h", 0.0868, 0.7112, 0]], "relaxed_in": "r²SCAN", "starting_structure": "a calculated one from the Materials Project"}, "values": {"sites": {"Li": {"Vzz_1e21_V_per_m2": -0.05, "asymmetry": 0.95, "isotope": "7Li", "quadrupole_coupling_size_MHz": 0.048, "highest_NQR_line_MHz": 0.027}, "U": {"Vzz_1e21_V_per_m2": -7.71, "asymmetry": 0.0, "Vzz_axis": "along c (towards a neighbouring O)"}, "O1": {"Vzz_1e21_V_per_m2": 1.42, "asymmetry": 0.0, "isotope": "17O", "quadrupole_coupling_size_MHz": 0.876, "highest_NQR_line_MHz": 0.263}, "O2": {"Vzz_1e21_V_per_m2": -1.54, "asymmetry": 0.04, "isotope": "17O", "quadrupole_coupling_size_MHz": 0.955, "highest_NQR_line_MHz": 0.286}}}, "ground_state": {"method": "r²SCAN", "program": "dft", "energy_above_hull_meV_per_atom": 0, "magnetic_order": "none"}, "notes_on_the_results": {"notes": ["Where the asymmetry is near 1, Vzz's sign and axis say little.", "The remaining notes are on the crystal's structure and ground state.", "Learned potentials relaxed some other structures of this formula and put them higher, and DFT didn't calculate them, so one may still be lower."]}, "run_times": {"this_property": ["r²SCAN single point with electric field gradients (10 atoms, 360 k-points, 800 eV cutoff): 12 s on 4 vCPUs (AMD EPYC)."]}}